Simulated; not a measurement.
{"formula": "Tl3La2AcTe6", "space_group": "C2/m", "property": "Bader charges", "method": {"name": "r²SCAN+rVV10, with Bader's analysis of the density", "program": "our DFT code", "known_error": "In our tests on over 100 crystals, our DFT code's and VASP's mean charges of an element differed by 0.01 e in the median, and by about 0.3 e at most, in perchlorates, where our DFT code's match a calculation with all the electrons."}, "notes": ["A Bader charge is not an oxidation state: in a salt it's usually smaller, and in an alloy it also counts how the atoms share the space.", "Our own script averages the atoms' charges, and gives any maximum of the density on a bond between two like atoms of a non-metal or metalloid to those atoms.", "The values leave out spin–orbit coupling.", "The remaining notes are on the crystal's structure and ground state.", "The gap in r²SCAN+rVV10 is typically 20 to 30% too narrow, by our tests."], "values": {"mean_charges_e": {"Tl": 0.49, "La": 1.73, "Ac": 1.89, "Te": -1.14}, "mean_basin_volumes_Å3": {"Tl": 33.1, "La": 24.0, "Ac": 27.6, "Te": 47.1}}, "structure": {"cell": {"a": 8.113, "b": 14.047, "c": 8.474, "beta": 108.6}, "sites": [["Tl", "2a", 0, 0, 0], ["Tl", "4g", 0, 0.3353, 0], ["La", "4h", 0, 0.167, 0.5], ["Ac", "2d", 0, 0.5, 0.5], ["Te", "4i", 0.2343, 0, 0.7264], ["Te", "8j", 0.2467, 0.3296, 0.7286]], "relaxed_in": "r²SCAN+rVV10", "starting_structure": "a calculated one from the Alexandria database"}, "ground_state": {"method": "r²SCAN+rVV10", "program": "our DFT code", "energy_above_hull_meV_per_atom": 10, "magnetic_order": "none"}, "run_times": {"this_property": ["Our DFT code, r²SCAN+rVV10 single point with Bader charges (12 atoms, 100 k-points): 27 s on 16 vCPUs (Intel Xeon)."]}}